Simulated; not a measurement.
{"formula": "TiCu4Sn", "space_group": "F-43m", "property": "plasma frequency and Fermi velocity", "method": {"name": "r²SCAN", "program": "The DFT code and BoltzTraP2 26.3.1", "known_error": "In our tests on 28 metals, its plasma frequencies missed the measured ones by 13% in the median and were mostly too high, most of all in the magnets Fe and FeSn, at 1.7 and 2.6 times the measured."}, "notes": ["BoltzTraP2 interpolated the bands from 104 irreducible k-points. The sums over the Fermi surface are at 300 K, without spin–orbit coupling. The plasma frequency is Drude's, unscreened. All electrons are taken to have one mean free path λ, which isn't calculated. Correlations that make electrons heavier are left out.", "These are the figures of the magnetic order that is given, and can change much with that order.", "The remaining notes are on the crystal's structure and ground state.", "r²SCAN can give a metal moments that are too large, or that the real one lacks, and can choose the wrong order."], "values": {"plasma_frequency_eV": 2.19, "rms_fermi_velocity_1e5_m_per_s": 2.53, "resistivity_times_mean_free_path_1e-16_ohm_m2": 36.9, "spin_polarisation_of_current_percent": -15}, "structure": {"cell": {"a": 6.956}, "sites": [["Ti", "4a", 0, 0, 0], ["Cu", "16e", 0.6254, 0.6254, 0.6254], ["Sn", "4c", 0.25, 0.25, 0.25]], "relaxed_in": "r²SCAN", "starting_structure": "a calculated one from the Alexandria database"}, "ground_state": {"method": "r²SCAN", "program": "dft", "energy_above_hull_meV_per_atom": 89, "magnetic_order": "ferromagnetic"}, "notes_on_the_results": {"notes": ["The mean plasma frequency is 1.43 eV for the majority spin and 1.66 eV for the minority spin, which add in squares. In these sums the two spins have 0.38 and 0.03 states per eV and atom, with root-mean-square velocities of 1.70 and 7.42 × 10⁵ m/s. With one relaxation time, the current's spin polarisation is 15%, in favour of the minority spin."]}, "run_times": {"this_property": ["r²SCAN single point with band energies, 2 runs (6 atoms, 1,024 k-points, spin-polarised): 21 s (bands at 45 k-points) and 30 s (bands at 104 k-points) on 4 vCPUs (Intel Xeon).", "r²SCAN single point with band energies (6 atoms, 1,024 k-points, bands at 320 k-points, spin-polarised): 44 s on 16 vCPUs (Intel Xeon).", "BoltzTraP2, band interpolation and Boltzmann transport, 2 runs (6 atoms, 7 bands): 10 s (104 irreducible k-points) and 12 s (45 irreducible k-points) on 4 vCPUs (AMD EPYC).", "Together these used 17 vCPU-minutes."]}}